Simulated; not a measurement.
{"formula": "TlPrMo2O8", "space_group": "P4/nnc", "property": "band gap", "method": {"name": "HSE06, without phonons or spin–orbit coupling, but for the values that name the coupling", "program": "our DFT code"}, "notes": ["HSE06's band edges were sought on its k-mesh, at points where the ground state's bands lie at or near their edges, and where its own levels pointed to a narrower gap. So a place that symmetry doesn't fix is usually taken from those bands, and is only rough.", "Real 4f levels can lie within the gap, and absorb light below it.", "Coordinates of k are in the reciprocal axes of the conventional cell.", "The remaining notes are on the crystal's structure and ground state.", "Pr is calculated as trivalent, with its 4f electrons held in the core, so their moment and levels are left out. Its PAW file is pslibrary's, regenerated with an added f projector that was set by agreement with VASP.", "Pr's filled 4f level can really lie above the anions' bands, and narrow the gap greatly. Pr₂O₃'s measured optical gap is 3.9 eV (quoted by Boust et al., arXiv:2110.00400), while in our test HSE06 gave 5.3 with Pr's 4f shell frozen.", "The ground state's values with spin–orbit coupling are our DFT code's without it, plus the changes that VASP finds in r²SCAN, since our DFT code can't add it with our PAW files that hold 4f electrons in the core."], "structure": {"origin_choice": 2, "cell": {"a": 6.312, "c": 9.633}, "sites": [["Tl", "2a", 0.25, 0.25, 0.25], ["Pr", "2b", 0.25, 0.25, 0.75], ["Mo", "4d", 0.25, 0.75, 0], ["O", "16k", 0.0585, 0.6329, 0.1102]], "relaxed_in": "r²SCAN", "starting_structure": "a calculated one from the Materials Project"}, "values": {"band_gap_eV": 4.63, "gap_type": "indirect, but nearly direct", "valence_top_at": "A", "conduction_bottom_at": "near k = (0.5, 0.5, 0.25)", "least_direct_gap_eV": 4.64, "least_direct_gap_at": "near k = (0.5, 0.5, 0.25)", "band_gap_with_spin_orbit_eV": 4.58, "least_direct_gap_with_spin_orbit_eV": 4.59}, "ground_state": {"method": "r²SCAN", "program": "our DFT code", "energy_above_hull_meV_per_atom": 0, "band_gap_eV": 3.82, "band_gap_with_spin_orbit_eV": 3.77, "magnetic_order_without_4f_moments": "none"}, "notes_on_the_results": {"notes": ["At their nearest, the two edges' k-points lie 0.16 Å⁻¹ apart.", "The gap with spin–orbit coupling is HSE06's, less the 0.05 eV that the coupling takes from the gap in VASP's r²SCAN on this structure. That is only an estimate. The least direct gap with it is estimated in the same way. The coupling can't be added in our DFT code, since our PAW files with 4f electrons in the core are only scalar-relativistic."], "on_the_method": {"known_error": "In our tests on 35 oxides of early transition metals to which it gave over 4 eV, HSE06's gap was always wider than the measured one, mostly an edge of absorption, by 1.0 eV on average."}}, "run_times": {"this_property": ["Our DFT code, HSE06 single point with band energies (24 atoms, 18 k-points, bands at 6 k-points): 2.6 min on 16 vCPUs (AMD EPYC)."]}}